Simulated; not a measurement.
{"title": "On α-AlF₃(01-12) at its fivefold site, one Al atom takes 2 OH in exchange for the surface's halide", "sort": "ligand exchange", "process": "A model of a step in thermal atomic layer etching. Materials and reagents are varied systematically, so this pair needn't be a known or workable etch.", "surface": "α-AlF₃(01-12) at its fivefold site. The reacting atom is one of the top Al atoms, chosen for its low coordination. It starts with 5 F as neighbours, of which no F is terminal.", "notation": "Each energy is that of its equation's right side less the left, so it's negative where energy is released. What isn't in square brackets is a gas.", "series": [{"series": "On fluorides and fluorinated surfaces, a metal atom takes 2 OH in exchange for the surface's halide", "what_changes": "the surface", "here": "α-AlF₃(01-12) at its fivefold site"}, {"series": "On surfaces of AlF₃, a metal atom takes 2 OH in exchange for the surface's halide", "what_changes": "the face or the site", "here": "α-AlF₃(01-12) at its fivefold site"}, {"series": "On α-AlF₃(01-12) at its fivefold site, one Al atom takes 2 of an anionic ligand in exchange for the surface's halide", "what_changes": "the ligand", "here": "OH"}, {"series": "On α-AlF₃(01-12) at its fivefold site, one Al atom takes one OH after another", "what_changes": "their number", "here": 2}], "method": {"slab": "The slab was cut from the crystal, at r²SCAN+rVV10's lattice, as a stoichiometric and nonpolar one whose ending the learned potential PET-MAD chose. Both its sides were relaxed in r²SCAN+rVV10 before its lowest atoms were held. For this record DFT relaxed all but the 56 held atoms of the slab's 192 (Al₄₈F₁₄₄), in a periodic cell of 13.87 by 13.87 Å at 88° (1.92 nm²) that is 30 Å high.", "dft": "Plane-wave PAW DFT in our DFT code, with a cutoff of 570 eV (around which the plane waves fade out), the Γ point alone, Gaussian smearing of 0.02 eV and a dipole correction. Each gas is one molecule in a box, at the same cutoff. Structures were converged on r²SCAN+rVV10's own forces, to 0.03 eV/Å unless a doubt says otherwise, by our optimiser, in which a learned potential only chooses the next point. Each energy is then a single point with a search for lower electronic states, magnetic ones included. The values in HSE06-D3(BJ), rev-vdW-DF2, RPBE and ωB97M-V are such single points on r²SCAN+rVV10's structures, and not those methods' own minima or saddles. RPBE has no dispersion term, so can put a state that dispersion binds, as it does a large adsorbed molecule, far too high.", "search": "Each changed surface was searched with the potential PET-MAD-S 1.6, learned from r²SCAN without spin, with D3(BJ) added, in 144 to 576 relaxations from random starts, short hot dynamics, ligands placed anew and hops of anions. Only forms in which every ligand is whole and bonded to the reacting atom, and no other metal atom has moved by over 1.6 Å, were counted. Those counts include a deeper search, from new starts and with more moves of anions, for the surface with 2 OH on its Al atom and 2 F fewer and the surface without its Al atom and 3 F. The vacancy was also searched without the limit on moves. More starts were then made from these states' forms and their relatives' (with other ligands, or more or fewer, on this slab or a like one), and most were first relaxed and ranked with a second learned potential. Such a start led DFT to the given form of [the surface without its Al atom and 3 F, with its other metal atoms free to change sites]. This record's counts and times leave out that ranking, and the starts that weren't kept. Molecules' shapes and spins were searched with the learned potential OrbMol-v2. DFT relaxed the lowest one or few of each, and its own lowest is given. A lower form may exist.", "crystal": "The bulk crystal is AlF₃ in the space group R-3c, relaxed in r²SCAN+rVV10, with a 5×5×5 mesh of k-points."}, "known_errors": ["This sort missed our check against the temperatures at which chlorosilanes and TiCl₄ begin to etch fluoride powders, which tests only an order. Over 17 cases, the energy of an atom's whole removal from one flat face in r²SCAN+rVV10 put 28 of 38 like pairs (74%) in the measured order, where the mark was 75% and chance gives 50%. Those cases rest on seven slabs, and no other ligand or sort of surface was tested.", "A search with twice the effort and another seed led DFT to a form of one of the changed surfaces over 0.1 eV lower in 11 of 46 repeated cases (by up to 1.33 eV). Those repeats were made without any deeper search. On halides, slabs with 1.5 to 2.1 times the atoms changed 12 cases' energies by 0.076 eV on average (2.1% of their mean size), and by at most 0.22. VASP, on the same structures and where it found the same total moments, changed 26 cases' energies by 0.035 eV on average (1.3% of their mean size), and by at most 0.18. A finer k-mesh changed 24 cases' energies by 0.007 eV on average (0.2% of their mean size), and by at most 0.08.", "With two or more ligands on the atom, one search alone can miss a far lower form. ", "Molecules and crystals passed our check of the changes between like cases, against measured or tabulated enthalpies, which include the vibrations that these energies lack. r²SCAN+rVV10's mean errors, with their shares of the enthalpies' mean size, were 0.17 eV (5%) for 19 sublimations of halides, 0.10 eV (9%) for 13 gaseous dimers and adducts, 0.31 eV (33%) for 9 gas reactions that each exchange two to four F for Cl (half of it from InF₃ alone) and 0.33 eV (35%) for 4 reactions that form gaseous acetylacetonates. In the first two groups its values mostly lie above the enthalpies. On r²SCAN+rVV10's structures the four shares were 4, 8, 50 and 52% in HSE06-D3(BJ); 11, 10, 39 and 46% in rev-vdW-DF2; 43, 42, 41 and 53% in RPBE; 4, 5, 35 and 24% in ωB97M-V.", "Energies are electronic ones, extrapolated to no smearing, with no zero-point, thermal or entropy terms and no spin–orbit coupling. They hold for this slab and coverage, and the slab's size wasn't varied for this case.", "These are differences between minima. No barrier was calculated, nor any decomposition of the ligands, and each gas is the one written molecule, though some would condense or form larger ones."], "values": [{"quantity": "energy to take up the last ligand from its acid", "definition": "[the surface with 1 OH on its Al atom and 1 F fewer] + H₂O → [the surface with 2 OH on its Al atom and 2 F fewer] + HF", "eV": {"r²SCAN+rVV10": 0.23, "HSE06-D3(BJ)": 0.18, "rev-vdW-DF2": 0.2, "RPBE": 0.32, "ωB97M-V": 0.19}, "agreement": "The 4 methods with dispersion agree on the sign, and span 0.05 eV, or 22% of r²SCAN+rVV10's value. RPBE, without dispersion, has the same sign as r²SCAN+rVV10."}, {"quantity": "energy for the atom to leave with its ligands", "definition": "[the surface with 2 OH on its Al atom and 2 F fewer] → [the surface without its Al atom and 3 F] + AlF(OH)₂", "eV": {"r²SCAN+rVV10": 6.32, "HSE06-D3(BJ)": 5.88, "rev-vdW-DF2": 5.43, "RPBE": 3.69, "ωB97M-V": 6.12}, "agreement": "The 4 methods with dispersion agree on the sign, and span 0.89 eV, or 14% of r²SCAN+rVV10's value. RPBE, without dispersion, has the same sign as r²SCAN+rVV10."}, {"quantity": "energy for the atom to leave as its plain halide", "definition": "[the starting surface] → [the surface without its Al atom and 3 F] + AlF₃", "eV": {"r²SCAN+rVV10": 5.7, "HSE06-D3(BJ)": 5.23, "rev-vdW-DF2": 4.76, "RPBE": 3.24, "ωB97M-V": 5.46}, "agreement": "The 4 methods with dispersion agree on the sign, and span 0.94 eV, or 16% of r²SCAN+rVV10's value. RPBE, without dispersion, has the same sign as r²SCAN+rVV10."}, {"quantity": "energy of the whole removal from this site", "definition": "[the starting surface] + 2 H₂O → [the surface without its Al atom and 3 F] + AlF(OH)₂ + 2 HF", "eV": {"r²SCAN+rVV10": 6.63, "HSE06-D3(BJ)": 6.12, "rev-vdW-DF2": 5.67, "RPBE": 4.19, "ωB97M-V": 6.37}, "agreement": "The 4 methods with dispersion agree on the sign, and span 0.96 eV, or 14% of r²SCAN+rVV10's value. RPBE, without dispersion, has the same sign as r²SCAN+rVV10."}, {"quantity": "energy of the vacancy's healing", "definition": "[the surface without its Al atom and 3 F] → [the surface without its Al atom and 3 F, with its other metal atoms free to change sites]", "eV": {"r²SCAN+rVV10": -0.71, "HSE06-D3(BJ)": -0.54, "rev-vdW-DF2": -0.72, "RPBE": -0.78, "ωB97M-V": -0.74}, "agreement": "The 4 methods with dispersion agree on the sign, and span 0.20 eV, or 28% of r²SCAN+rVV10's value. RPBE, without dispersion, has the same sign as r²SCAN+rVV10."}, {"quantity": "energy of the whole removal from the bulk crystal", "definition": "[one Al atom's share of the bulk crystal] + 2 H₂O → AlF(OH)₂ + 2 HF", "eV": {"r²SCAN+rVV10": 4.37, "HSE06-D3(BJ)": 4.03, "rev-vdW-DF2": 3.74, "RPBE": 2.76, "ωB97M-V": 4.16}, "agreement": "The 4 methods with dispersion agree on the sign, and span 0.63 eV, or 14% of r²SCAN+rVV10's value. RPBE, without dispersion, has the same sign as r²SCAN+rVV10."}], "notes": ["The energies of leaving and removal are to the vacancy at the atom's own site. Adding the energy of healing gives them once its neighbours have moved."], "states": {"about": "All of these are r²SCAN+rVV10's, unless a key names another method. An atom's number is its place in the cell, and a bonded neighbour is any atom within about 1.3 times the sum of the covalent radii. A slab's gap and edges are those of the whole thin slab at its k-points, surface states and underside included, so they aren't the material's own. Where a molecule has no bound empty level, its LUMO is a state of its box. The dipole is the whole cell's, and is positive where its positive end is on top. Numbers differ from state to state. Positions are those of the reacting atom, its ligands and their bonded neighbours, or of the atoms around a vacancy, with the vacuum along +z.", "each": [{"state": "the starting surface", "formula": "Al₄₈F₁₄₄", "bonded_neighbours_Å": {"Al16": "F102 1.73, F103 1.75, F101 1.76, F100 1.76, F104 1.76"}, "bonds_that_tie_it_to_the_surface_Å": {"Al16": [1.73, 1.75, 1.76, 1.76, 1.76]}, "bader_charges_e": {"Al16": 2.66}, "gap_eV": {"r²SCAN+rVV10": 6.76, "HSE06-D3(BJ)": 8.2}, "band_edges_from_the_vacuum_eV": {"r²SCAN+rVV10": {"highest_filled": -10.18, "lowest_empty": -3.42}, "HSE06-D3(BJ)": {"highest_filled": -11.37, "lowest_empty": -3.17}}, "dipole_e_Å": 0.0, "positions_Å": "Al16 10.92 3.88 14.53; F100 12.66 4.09 14.42; F101 10.80 5.52 15.13; F102 10.51 4.20 12.88; F103 9.29 3.56 15.10; F104 11.20 2.14 14.41"}, {"state": "the surface with 1 OH on its Al atom and 1 F fewer", "formula": "Al₄₈HOF₁₄₃", "other_starts_relaxed_by_dft_lie_higher_by_eV": [0.06, 0.31], "bonded_neighbours_Å": {"Al16": "F102 1.74, F100 1.76, F101 1.77, F103 1.80, O192 1.79"}, "bonds_that_tie_it_to_the_surface_Å": {"Al16": [1.74, 1.76, 1.77, 1.8]}, "ligands'_bonds_to_metal_atoms_Å": ["OH: O192–Al16 1.79, O192–Al36 1.88"], "rise_from_its_starting_place_Å": 0.0, "bader_charges_e": {"Al16": 2.64, "O192": -1.49, "sum over the ligands": -0.84}, "gap_eV": {"r²SCAN+rVV10": 6.54, "HSE06-D3(BJ)": 7.93}, "dipole_e_Å": 0.14}, {"state": "the surface with 2 OH on its Al atom and 2 F fewer", "formula": "Al₄₈H₂O₂F₁₄₂", "other_starts_relaxed_by_dft_lie_higher_by_eV": [0.14, 0.25, 0.46], "bonded_neighbours_Å": {"Al16": "F101 1.74, F100 1.78, F102 1.81, O193 1.81, O191 1.81"}, "bonds_that_tie_it_to_the_surface_Å": {"Al16": [1.74, 1.78, 1.81]}, "ligands'_bonds_to_metal_atoms_Å": ["OH: O191–Al16 1.81, O191–Al36 1.87", "OH: O193–Al15 1.86, O193–Al16 1.81"], "rise_from_its_starting_place_Å": 0.01, "bader_charges_e": {"Al16": 2.63, "O191": -1.49, "O193": -1.46, "sum over the ligands": -1.69}, "gap_eV": {"r²SCAN+rVV10": 6.55, "HSE06-D3(BJ)": 7.91}, "band_edges_from_the_vacuum_eV": {"r²SCAN+rVV10": {"highest_filled": -9.72, "lowest_empty": -3.17}, "HSE06-D3(BJ)": {"highest_filled": -10.83, "lowest_empty": -2.92}}, "dipole_e_Å": 0.29, "positions_Å": "Al15 11.11 7.33 14.91; Al16 10.92 3.88 14.54; Al36 7.54 3.83 14.97; F100 12.68 4.10 14.37; F101 10.50 4.22 12.89; F102 11.28 2.12 14.28; O191 9.34 3.40 15.27; H192 9.42 2.62 15.85; O193 10.79 5.53 15.26; H194 10.37 5.53 16.13"}, {"state": "H₂O", "formula": "H₂O", "bonded_neighbours_Å": {"H1": "O2 0.96"}, "bader_charges_e": {"H1": 0.57, "O2": -1.14}}, {"state": "HF", "formula": "HF", "bonded_neighbours_Å": {"H1": "F2 0.92"}, "bader_charges_e": {"H1": 0.72, "F2": -0.72}}, {"state": "the surface without its Al atom and 3 F", "formula": "Al₄₇F₁₄₁", "other_starts_relaxed_by_dft_lie_higher_by_eV": [0.11, 0.18, 0.31], "bonded_neighbours_Å": {"F100": "Al14 1.70", "F101": "Al17 1.64", "Al35": "F176 1.64, F146 1.74, F91 1.78, F103 1.85, F141 1.87", "Al15": "F174 1.64, F98 1.77, F97 1.80, F99 1.82, F137 1.84", "Al17": "F101 1.64, F60 1.76, F114 1.81, F64 1.83, F102 1.83", "Al44": "F179 1.64, F171 1.72, F166 1.77, F167 1.85, F172 1.88", "F99": "Al43 1.78, Al15 1.82", "Al43": "F170 1.73, F168 1.75, F172 1.76, F169 1.77, F99 1.78"}, "gap_eV": {"r²SCAN+rVV10": 6.02, "HSE06-D3(BJ)": 7.42}, "dipole_e_Å": 0.46, "positions_Å": "Al15 11.12 7.30 14.75; Al17 10.87 0.34 14.80; Al35 7.53 3.87 14.70; Al43 14.56 7.33 14.50; Al44 14.53 3.80 14.86; F99 12.89 7.02 15.03; F100 10.51 4.28 12.85; F101 11.01 1.89 15.33"}, {"state": "AlF(OH)₂", "formula": "AlH₂O₂F", "other_starts_relaxed_by_dft_lie_higher_by_eV": [0.05], "bonded_neighbours_Å": {"Al1": "F2 1.64, O3 1.68, O5 1.68"}, "bader_charges_e": {"Al1": 2.57, "F2": -0.88, "O3": -1.44, "O5": -1.45}, "homo_lumo_gap_eV": {"r²SCAN+rVV10": 6.73, "HSE06-D3(BJ)": 7.56}, "positions_Å": "Al1 8.18 7.83 8.15; F2 8.76 7.99 6.62; O3 7.12 6.56 8.44; H4 6.74 6.39 9.30; O5 8.64 8.88 9.38; H6 9.24 9.62 9.26"}, {"state": "AlF₃", "formula": "AlF₃", "bonded_neighbours_Å": {"Al1": "F4 1.63, F3 1.63, F2 1.63"}, "bader_charges_e": {"Al1": 2.6, "F4": -0.87}}, {"state": "the surface without its Al atom and 3 F, with its other metal atoms free to change sites", "formula": "Al₄₇F₁₄₁", "other_starts_relaxed_by_dft_lie_higher_by_eV": [0.34, 0.46, 0.76, 0.89], "bonded_neighbours_Å": {"Al44": "F101 1.77, F100 1.78, F99 1.81, F91 1.90, F102 1.93, F142 1.97", "F102": "Al17 1.89, Al44 1.93", "F99": "Al44 1.81, Al15 1.90", "F100": "Al44 1.78, Al14 1.80", "F101": "Al44 1.77, Al35 1.84", "Al35": "F177 1.63, F175 1.81, F104 1.82, F178 1.83, F101 1.84", "Al16": "F136 1.76, F149 1.78, F105 1.80, F178 1.82, F104 1.82, F103 1.83", "Al33": "F171 1.63, F148 1.77, F147 1.80, F172 1.81, F166 1.89"}, "gap_eV": {"r²SCAN+rVV10": 6.68, "HSE06-D3(BJ)": 8.1}, "dipole_e_Å": 0.27}]}, "run_times": ["r²SCAN+rVV10 relaxation in our DFT code, with the learned potential PET-MAD choosing the steps, 17 runs (188 to 194 atoms): 57 to 274 s each on 16 vCPUs (AMD EPYC, AMD EPYC 9755, Intel Xeon, Intel Xeon 6975P-C).", "r²SCAN+rVV10 single point in our DFT code, with a search for lower electronic states, 17 runs (188 to 194 atoms): 75 to 399 s each on 16 vCPUs (AMD EPYC, AMD EPYC 9755, Intel Xeon, Intel Xeon 6975P-C).", "search for low forms with the learned potential PET-MAD and D3(BJ), 5 runs (188 to 194 atoms): 2,470 to 7,490 s each on 16 vCPUs (AMD EPYC, Intel Xeon).", "search for low forms with the learned potential PET-MAD and D3(BJ), 3 runs (188 to 192 atoms): 2,976 to 3,801 s each on 32 vCPUs (AMD EPYC).", "rev-vdW-DF2 single point in our DFT code, with a search for lower electronic states, 5 runs (188 to 194 atoms): 57 to 162 s each on 16 vCPUs (AMD EPYC, AMD EPYC 9755, Intel Xeon 6975P-C).", "RPBE single point in our DFT code, with a search for lower electronic states, 5 runs (188 to 194 atoms): 40 to 114 s each on 16 vCPUs (AMD EPYC, AMD EPYC 9755, Intel Xeon 6975P-C).", "HSE06-D3(BJ) single point in our DFT code, with a search for lower electronic states, 2 runs (188 to 192 atoms): 16 to 24 s each on one H200.", "ωB97M-V single point in our DFT code, with a search for lower electronic states, 2 runs (188 to 192 atoms): 45 to 52 s each on one H200.", "HSE06-D3(BJ) single point in our DFT code, with a search for lower electronic states (193 atoms): 572 s on 16 vCPUs (Intel Xeon 6975P-C).", "a run of our DFT code that needed more memory (193 atoms): 1,064 s on 16 vCPUs (AMD EPYC 9755).", "ωB97M-V single point in our DFT code, with a search for lower electronic states, 3 runs (188 to 194 atoms): 46 to 52 s each on one H100.", "HSE06-D3(BJ) single point in our DFT code, with a search for lower electronic states, 2 runs (188 to 194 atoms): 21 to 29 s each on one H100.", "search for a molecule's low forms with the learned potential OrbMol-v2, 4 runs (2 to 6 atoms): 8 to 21 s each on 8 vCPUs (AMD EPYC).", "r²SCAN+rVV10 relaxation of a molecule in our DFT code, with the learned potential OrbMol-v2 choosing the steps, 5 runs (2 to 6 atoms): 12 to 52 s each on 16 vCPUs (AMD EPYC, Intel Xeon).", "r²SCAN+rVV10 single point of a molecule in our DFT code, with a search for lower electronic states, 5 runs (2 to 6 atoms): 29 to 92 s each on 8 vCPUs (AMD EPYC, Intel Xeon).", "rev-vdW-DF2 single point of a molecule in our DFT code, with a search for lower electronic states, 4 runs (2 to 6 atoms): 18 to 58 s each on 8 vCPUs (AMD EPYC, Intel Xeon).", "RPBE single point of a molecule in our DFT code, with a search for lower electronic states, 4 runs (2 to 6 atoms): 9 to 33 s each on 8 vCPUs (AMD EPYC, Intel Xeon).", "HSE06-D3(BJ) single point of a molecule in our DFT code, with a search for lower electronic states, 4 runs (2 to 6 atoms): 19 to 61 s each on 8 vCPUs (AMD EPYC, Intel Xeon).", "ωB97M-V single point of a molecule in our DFT code, with a search for lower electronic states, 4 runs (2 to 6 atoms): 63 to 203 s each on 8 vCPUs (AMD EPYC, Intel Xeon).", "r²SCAN+rVV10 single point of the bulk crystal in our DFT code, with a search for lower electronic states (8 atoms): 4 s on 16 vCPUs (AMD EPYC).", "rev-vdW-DF2 single point of the bulk crystal in our DFT code, with a search for lower electronic states (8 atoms): 4 s on 16 vCPUs (AMD EPYC).", "RPBE single point of the bulk crystal in our DFT code, with a search for lower electronic states (8 atoms): 3 s on 16 vCPUs (AMD EPYC).", "HSE06-D3(BJ) single point of the bulk crystal in our DFT code, with a search for lower electronic states (8 atoms): 42 s on 16 vCPUs (AMD EPYC).", "ωB97M-V single point of the bulk crystal in our DFT code, with a search for lower electronic states (8 atoms): 23 s on one H200."]}